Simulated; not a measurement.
{"formula": "BaY2S4", "space_group": "Pnma", "property": "orbital make-up of the electronic states", "method": {"name": "r²SCAN+rVV10, with Löwdin's projections of the states", "program": "our DFT code", "known_error": "In our tests on 61 crystals, our DFT code and VASP agreed within 0.05 eV on a centre and 1 point on a share nine times in ten, but another choice of orbitals often changes a share by 10 to 60% of itself, and typically moves a centre by 0.1 eV, or by 0.3 for an early metal's d and 0.7 for a metal's p."}, "notes": ["Our DFT code projects the states on free atoms' orbitals, made orthogonal by Löwdin's method, and our own script averages over energy, so counts and shares are approximate.", "A shell's centre is the mean energy of the middle 80% of its filled states, over all its element's atoms, and its marks are the means around their 10% and 90% points. Its count includes its share of the bonds, so a formally empty shell has one too.", "Energies are from the valence-band top, and states are counted down to −17 eV. A shell may have gaps between its marks, so its centre is a mean and needn't be a level. Weight in a distant band can pull a mark far out, and the centre too.", "The shares of the highest filled and the lowest empty state are means over any states that are degenerate with them. Those within 0.3 eV can differ, since a flatter band nearby can outweigh that state.", "The rest of the states lies in shells that aren't named, such as most elements' outer s, or in no orbital, as between the atoms. Most metals' empty p shells aren't projected on, so their neighbours' counts and shares take in part of that weight.", "The empty d shell of Ba is projected on for the shares, and not for the counts.", "The d shells of Ba and Y are wide enough to take in part of the neighbours' states, so their weight in the filled states can be too high.", "These states are calculated without spin–orbit coupling, which would split Ba 5p.", "The remaining notes are on the crystal's structure and ground state.", "The gap in r²SCAN+rVV10 is typically 20 to 30% too narrow, by our tests."], "structure": {"cell": {"a": 12.217, "b": 4.031, "c": 14.492}, "sites": [["Ba", "4c", 0.2424, 0.25, 0.1618], ["Y", "4c", 0.0678, 0.25, 0.3916], ["Y", "4c", 0.0788, 0.25, 0.8984], ["S", "4c", 0.0818, 0.25, 0.5774], ["S", "4c", 0.2925, 0.25, 0.8358], ["S", "4c", 0.3748, 0.25, 0.5234], ["S", "4c", 0.478, 0.25, 0.283]], "relaxed_in": "r²SCAN+rVV10", "starting_structure": "a calculated one from the Materials Project"}, "values": {"filled_shells": {"Ba 5p": {"electrons_per_atom": 6.0, "centre_eV": -11.91, "lower_mark_eV": -12.7, "upper_mark_eV": -10.9}, "Y 4d": {"electrons_per_atom": 1.7, "centre_eV": null, "lower_mark_eV": null, "upper_mark_eV": -1.1}, "S 3p": {"electrons_per_atom": 5.0, "centre_eV": -1.69, "lower_mark_eV": -2.9, "upper_mark_eV": -0.6}}, "shares_within_0.3_eV_of_the_valence_band_top_percent": {"S 3p": 94, "Y 4d": 3, "Ba 5d": 1, "the rest": 2}, "shares_within_0.3_eV_of_the_conduction_band_bottom_percent": {"Y 4d": 53, "Ba 5d": 34, "S 3p": 5, "the rest": 8}, "shares_of_the_highest_filled_state_percent": {"S 3p": 96, "Y 4d": 2, "the rest": 2}, "shares_of_the_lowest_empty_state_percent": {"Y 4d": 52, "Ba 5d": 36, "S 3p": 3, "the rest": 8}}, "ground_state": {"method": "r²SCAN+rVV10", "program": "our DFT code", "energy_above_hull_meV_per_atom": 0, "magnetic_order": "none"}, "notes_on_the_results": {"notes": ["Part of Y 4d lies far down, among the s bands, which pull its lower mark down to −11.3 eV, and can pull its centre too, which comes out at −3.12 eV, so neither is given as a value.", "The highest energy at which Ba 5p holds most of the states is −11.58 eV, with no empty range between that and the next filled states."]}, "run_times": {"this_property": ["Our DFT code, r²SCAN+rVV10 single point with density of states, 2 runs (28 atoms, 54 k-points, 280-point k-mesh for the density of states): 72 to 77 s each on 16 vCPUs (AMD EPYC).", "Of these, the runs added for the analysis of the shells (methods run: r²SCAN+rVV10) used 21 vCPU-minutes.", "Of these, the runs added for the analysis of the band edges (methods run: r²SCAN+rVV10) used 19 vCPU-minutes.", "A calculation may also rest on runs that weren't added for it."]}}